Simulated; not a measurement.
{"formula": "LaRhIrO6", "space_group": "P-31c", "property": "band gap and magnetic moments under pressure", "method": {"name": "r²SCAN, from cells of slightly less and more volume with the shape and atoms relaxed, at 0 K", "program": "dft", "known_error": "In our tests of r²SCAN on nine mostly stiff crystals without moments, the gap's dE/d ln V was on average 1.0 eV from the measured one and its dE/dP 7 meV per GPa, though a soft crystal's error per GPa can be many times that, and those tests say nothing of a magnet's slopes."}, "notes": ["The slopes leave out spin–orbit coupling, which can change them.", "The remaining notes are on the crystal's structure and ground state.", "The magnetic orders were compared without spin–orbit coupling, which is strong on Rh and Ir, and can change which is lowest.", "r²SCAN can choose the wrong magnetic order, or give one to a crystal that really has none."], "caution": "Some of these results are doubtful; see the notes after them.", "values": {"gap_slope_with_pressure_meV_per_GPa": -1.8, "gap_slope_with_log_volume_eV": 0.26, "least_direct_gap_slope_with_log_volume_eV": 0.01, "log_moment_slope_with_log_volume": 0.26, "hydrostatic_bulk_modulus_GPa": 144}, "structure": {"cell": {"a": 5.223, "c": 10.284}, "sites": [["La", "2b", 0, 0, 0], ["Rh", "2c", "1/3", "2/3", 0.25], ["Ir", "2d", "2/3", "1/3", 0.25], ["O", "12i", 0.007, 0.3706, 0.6461]], "relaxed_in": "r²SCAN", "starting_structure": "a calculated one from the Alexandria database"}, "ground_state": {"method": "r²SCAN", "program": "dft", "energy_above_hull_meV_per_atom": 47, "band_gap_eV": 0.39, "band_gap_with_spin_orbit_eV": 0.36, "magnetic_order": "antiferromagnetic"}, "notes_on_the_results": {"notes": ["With 1% less and more volume (steps of 0.01 in ln V), and the shape and atoms relaxed, in the same magnetic order, the pressure changes by +1.47 and −1.41 GPa, which is a bulk modulus of 144 GPa. Each 1% of volume changes a by 0.20% and c by 0.60%.", "The r²SCAN gap changes by −3 meV when squeezed and by +2 meV when stretched, so dE/d ln V is 0.26 eV and dE/dP is −1.8 meV per GPa.", "The least direct gap changes by −1 meV when squeezed and by 0 meV when stretched, so its dE/d ln V is 0.01 eV and its dE/dP is 0.0 meV per GPa.", "The integral of the spin density's size, which is 0.33 μB per atom, changes by −0.27% when squeezed and by +0.25% when stretched, so d ln m/d ln V is 0.26.", "A slope of under 1 eV in the volume is within the method's error, so even its sign is unsure.", "The remaining notes are on the crystal's structure and ground state.", "Without a U, the gap in r²SCAN of a compound with moments on an open d shell can be several times too narrow."]}, "run_times": {"this_property": ["r²SCAN relaxation in a fixed cell, 5 runs (18 atoms, 196 k-points, spin-polarised): from 18 s (2 steps) to 39 s (4 steps) on 16 vCPUs (AMD EPYC), summing to 2.3 min.", "r²SCAN single point with band energies, 3 runs (18 atoms, 196 k-points, spin-polarised): from 13 s (bands at 31 k-points) to 18 s (bands at 33 k-points) on 16 vCPUs (AMD EPYC), summing to 46 s.", "Together these used 49 vCPU-minutes."]}}